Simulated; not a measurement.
{"formula": "Hg3SeS2", "space_group": "Cc", "property": "surface energy and work function", "of": {"face": "(1 1 0)", "terminations": ["Se, with Hg at 0.28 Å and Se at 1.02 Å beneath it as cut", "Hg, with S at 0.20 Å and Hg at 1.00 Å beneath it as cut"]}, "method": {"name": "r²SCAN+rVV10 on a slab", "program": "dft", "known_error": "In our r²SCAN tests, work functions were 0.2 eV too low on average and up to 0.7 (37 faces of 16 crystals), and five elements' mean surface energies within 21% of measurement; compounds' are untested."}, "notes": ["The surface stress is rough: in our test on one face of a metal, it went from 0.8 to 1.9 N/m with the mesh and the thickness.", "The cut breaks 5.7 Hg–Se (2.65 to 2.66 Å) and 3.8 Hg–S (2.55 to 2.56 Å) bonds per nm², for the two new faces together.", "The slab's two sides differ, so its energy and stress are their means, and any pair of numbers is in the order of the terminations.", "The slab is bare and stoichiometric. A learned potential (PET-OMat) chose its cut and starting positions, from which r²SCAN+rVV10 relaxed it, with its middle held. A reconstruction may have been missed, and no other thickness was tried.", "The values leave out spin–orbit coupling."], "caution": "Some of these results are doubtful; see the notes after them.", "structure": {"cell": {"a": 7.319, "b": 12.686, "c": 7.314, "beta": 109.46}, "sites": [["Hg", "4a", 0, 0.0821, 0], ["Hg", "4a", 0.0131, 0.2441, 0.5035], ["Hg", "4a", 0.0138, 0.4093, 0.0145], ["Se", "4a", 0.3844, 0.0843, 0.1299], ["S", "4a", 0.3835, 0.2535, 0.632], ["S", "4a", 0.3836, 0.4171, 0.1302]], "relaxed_in": "r²SCAN+rVV10", "starting_structure": "a calculated one from the Alexandria database", "slab": {"atoms": 24, "thickness_A": 12.1, "surface_cell": {"a": 7.31, "b": 7.32, "gamma": 80.4}}}, "values": {"mean_surface_energy_J_per_m2": 0.43, "work_function_eV": null, "mean_tensile_surface_stress_averaged_over_directions_N_per_m": 0.1, "outer_atoms_move_out_from_slab_middle_A": [{"Se": 0.16}, {"Hg": -1.0}]}, "ground_state": {"method": "r²SCAN+rVV10", "program": "dft", "energy_above_hull_meV_per_atom": 38, "magnetic_order": "none"}, "notes_on_the_results": {"notes": ["The crystal has next to no gap, but the slab has one of 0.34 eV, and its Fermi level is taken at the middle of that. So its levels are unreliable, and aren't given as values.", "Relaxing moves Hg atoms by up to 1.1 Å, so the values are of a face that has rearranged, and may no longer end as it was cut.", "Another cut of this face gives 0.42 J/m², as the mean of its two sides.", "The remaining notes are on the crystal's structure and ground state.", "The ground state's bands, in r²SCAN+rVV10, touch or overlap only slightly, and that functional can close a real gap."]}, "run_times": {"this_property": ["The learned potential PET-OMat, first guess at the structure, which DFT may not use (12 atoms): 17 s on 4 vCPUs (Intel Xeon).", "The learned potential PET-OMat, screening and relaxations of candidate slabs, 3 runs (at most 112 atoms): from 76 s (1 face) to 4.1 min (15 faces) on 16 vCPUs (AMD EPYC), summing to 7.9 min.", "r²SCAN+rVV10 relaxation in a fixed cell (24 atoms, 25 k-points, cell with vacuum, 7 steps): 6 s on one H100 GPU.", "r²SCAN+rVV10 single point, 2 runs: 5 s (24 atoms, 64 k-points, cell with vacuum) and 6 s (12 atoms, 704 k-points) on one H100 GPU.", "r²SCAN+rVV10 relaxation in a fixed cell, 4 runs (cell with vacuum): from 57 s (24 atoms, 25 k-points, 6 steps) to 3.5 min (48 atoms, 15 k-points, 15 steps) on 16 vCPUs (AMD EPYC), summing to 8.6 min.", "r²SCAN+rVV10 single point, 7 runs: from 50 s (24 atoms, 64 k-points, cell with vacuum) to 2.8 min (48 atoms, 40 k-points, cell with vacuum) on 16 vCPUs, summing to 12 min.", "r²SCAN+rVV10 single point with band energies, 2 runs (24 atoms, 64 k-points, bands at 20 k-points, cell with vacuum): 64 s to 2.4 min each on 16 vCPUs.", "Together these used 8.6 vCPU-hours and 17 s of an H100.", "These runs were for 5 cuts of its faces together."]}}